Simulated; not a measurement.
{"formula": "Ba5Pd2Au5", "space_group": "C2/m", "property": "Bader charges", "method": {"name": "r²SCAN, with Bader's analysis of the density", "program": "our DFT code", "known_error": "In our tests on over 100 crystals, our DFT code's and VASP's mean charges of an element differed by 0.01 e in the median, and by about 0.3 e at most, in perchlorates, where our DFT code's match a calculation with all the electrons."}, "notes": ["Sites are numbered by element in the order of the structure's list, and are given only where an element's atoms differ by 0.05 e or more.", "A Bader charge is not an oxidation state: in a salt it's usually smaller, and in an alloy it also counts how the atoms share the space.", "Our own script averages the atoms' charges, and gives any maximum of the density on a bond between two like atoms of a non-metal or metalloid to those atoms.", "Electrons between the atoms, as in an electride, count as an atom's unless the density has a maximum there.", "The values leave out spin–orbit coupling."], "values": {"mean_charges_e": {"Ba": 1.28, "Pd": -0.74, "Au": -0.98}, "charges_of_unlike_sites_e": {"Au1": -0.86, "Au2": -0.88, "Au3": -1.15}, "mean_basin_volumes_Å3": {"Ba": 27.9, "Pd": 25.9, "Au": 34.3}}, "structure": {"cell": {"a": 16.829, "b": 4.536, "c": 12.626, "beta": 131.14}, "sites": [["Ba", "2a", 0, 0, 0], ["Ba", "4i", 0.3042, 0, 0.4141], ["Ba", "4i", 0.3799, 0, 0.182], ["Pd", "4i", 0.3872, 0, 0.7407], ["Au", "2c", 0, 0, 0.5], ["Au", "4i", 0.0637, 0, 0.3319], ["Au", "4i", 0.2938, 0, 0.8564]], "relaxed_in": "r²SCAN", "starting_structure": "a calculated one from the Alexandria database"}, "ground_state": {"method": "r²SCAN", "program": "our DFT code", "energy_above_hull_meV_per_atom": 23, "magnetic_order": "none"}, "run_times": {"this_property": ["Our DFT code, r²SCAN single point with Bader charges (12 atoms, 300 k-points): 28 s on 16 vCPUs (AMD EPYC)."]}}